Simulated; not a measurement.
{"formula": "Ti3O5", "space_group": "C2/m", "property": "Bader charges", "method": {"name": "r²SCAN+U (U = 1.4 eV on Ti), with Bader's analysis of the density", "program": "our DFT code", "known_error": "In our tests on over 100 crystals, our DFT code's and VASP's mean charges of an element differed by 0.01 e in the median, and by about 0.3 e at most, in perchlorates, where our DFT code's match a calculation with all the electrons."}, "notes": ["Sites are numbered by element in the order of the structure's list, and are given only where an element's atoms differ by 0.05 e or more.", "A Bader charge is not an oxidation state: in a salt it's usually smaller, and in an alloy it also counts how the atoms share the space.", "Our own script averages the atoms' charges, and gives any maximum of the density on a bond between two like atoms of a non-metal or metalloid to those atoms.", "The remaining notes are on the crystal's structure and ground state.", "A real form can lie above another if it is made at high pressure or temperature. DFT can also misrank two forms, as r²SCAN puts rutile above anatase, and hcp Co above bcc.", "r²SCAN+U can choose the wrong magnetic order, or give one to a crystal that really has none.", "A U can give moments to a compound with one d electron that really has none, as it does the metal SrVO₃, and VO₂, whose ions really pair."], "caution": "The crystal's structure or ground state is in some doubt; see the notes after the results.", "values": {"mean_charges_e": {"Ti": 2.15, "O": -1.29}, "charges_of_unlike_sites_e": {"Ti1": 2.09, "Ti2": 2.04, "Ti3": 2.33, "O1": -1.35, "O2": -1.22, "O3": -1.3, "O4": -1.33, "O5": -1.26}, "mean_basin_volumes_Å3": {"Ti": 7.7, "O": 13.4}}, "structure": {"cell": {"a": 9.949, "b": 3.808, "c": 9.506, "beta": 91.58}, "sites": [["Ti", "4i", 0.0605, 0, 0.3579], ["Ti", "4i", 0.1336, 0, 0.0479], ["Ti", "4i", 0.2144, 0, 0.7318], ["O", "4i", 0.0465, 0, 0.8462], ["O", "4i", 0.1249, 0, 0.5631], ["O", "4i", 0.2467, 0, 0.2435], ["O", "4i", 0.3187, 0, 0.9384], ["O", "4i", 0.3991, 0, 0.6583]], "relaxed_in": "r²SCAN+U (U = 1.4 eV on Ti)", "starting_structure": "a measured one from the Crystallography Open Database"}, "ground_state": {"method": "r²SCAN+U", "program": "our DFT code", "energy_above_hull_meV_per_atom": 16, "magnetic_order": "antiferromagnetic"}, "notes_on_the_results": {"notes": ["The remaining notes are on the crystal's structure and ground state.", "The crystal lies 16 meV per atom above another structure of this formula, one from the Materials Project in space group C2/m too but with its atoms arranged differently."]}, "run_times": {"this_property": ["Our DFT code, r²SCAN+U single point with Bader charges (16 atoms, 240 k-points, spin-polarised): 61 s on 16 vCPUs (AMD EPYC)."]}}